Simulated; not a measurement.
{"formula": "TiCuZn2", "space_group": "P4/mmm", "property": "magnetic moments under pressure", "method": {"name": "r²SCAN, from cells of slightly less and more volume with the shape and atoms relaxed, at 0 K", "program": "dft", "known_error": "In our tests of r²SCAN on three strongly magnetic metals, the net moment's fall with pressure was within 12% of the measured one in two of them, but three times too small in YFe₂, and in 29 crystals whose d ln m/d ln V was 1 or more, another meta-GGA found no magnetic order in half, and typically differed by a factor of two in the rest."}, "notes": ["The remaining notes are on the crystal's structure and ground state.", "r²SCAN can give a metal moments that are too large, or that the real one lacks, and can choose the wrong order."], "caution": "The crystal's structure or ground state is in some doubt; see the notes after the results.", "structure": {"cell": {"a": 2.829, "c": 6.951}, "sites": [["Ti", "1a", 0, 0, 0], ["Cu", "1b", 0, 0, 0.5], ["Zn", "2h", 0.5, 0.5, 0.2771]], "relaxed_in": "r²SCAN", "starting_structure": "a calculated one from the Alexandria database"}, "values": {"log_moment_slope_with_log_volume": 0.89, "hydrostatic_bulk_modulus_GPa": 123}, "ground_state": {"method": "r²SCAN", "program": "dft", "energy_above_hull_meV_per_atom": 35, "magnetic_order": "antiferromagnetic", "kind_of_order_is_decided_in_this_method": false}, "notes_on_the_results": {"notes": ["With 2% less and more volume (steps of 0.02 in ln V), and the shape and atoms relaxed, in the same magnetic order, the pressure changes by +2.57 and −2.35 GPa, which is a bulk modulus of 123 GPa. Each 1% of volume changes a by 0.35% and c by 0.31%.", "The integral of the spin density's size, which is 0.27 μB per atom, changes by −1.78% when squeezed and by +1.77% when stretched, so d ln m/d ln V is 0.89.", "The remaining notes are on the crystal's structure and ground state.", "The magnetic order is undecided, since the lowest states are too close to rank with confidence."]}, "run_times": {"this_property": ["r²SCAN relaxation in a fixed cell, 7 runs (8 atoms, 864 k-points, spin-polarised): from 8 s (1 step) to 41 s (3 steps) on 16 vCPUs, summing to 2.8 min."]}}